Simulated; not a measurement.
{"formula": "Er2Cu(SO4)2(TeO3)2", "space_group": "P-1", "property": "Bader charges", "method": {"name": "r²SCAN+U (U = 3 eV on Cu), with Bader's analysis of the density", "program": "our DFT code", "known_error": "In our tests on ten compounds of lanthanides with 4f in the core, our DFT code's charge on the lanthanide was 0.03 to 0.08 e higher than VASP's, and no other element's differed by more."}, "notes": ["Sites are numbered by element in the order of the structure's list, and are given only where an element's atoms differ by 0.05 e or more.", "A Bader charge is not an oxidation state: in a salt it's usually smaller, and in an alloy it also counts how the atoms share the space.", "Our own script averages the atoms' charges, and gives any maximum of the density on a bond between two like atoms of a non-metal or metalloid to those atoms.", "The values leave out spin–orbit coupling.", "The remaining notes are on the crystal's structure and ground state.", "Er is calculated as trivalent, with its 4f electrons held in the core, so their moment and levels are left out. Its PAW file is pslibrary's, regenerated with an added f projector that was set by agreement with VASP.", "VASP's runs for spin–orbit coupling didn't start from the ground state's filling of the orbitals, and with a U they may have ended in others.", "In our tests on ten oxides and oxychlorides of divalent Cu, the gap in r²SCAN with a U missed measured ones by 0.4 eV on average, and was from 1.0 too narrow to 0.4 too wide.", "The ground state's values with spin–orbit coupling are our DFT code's without it, plus the changes that VASP finds in r²SCAN+U, since our DFT code can't add it with our PAW files that hold 4f electrons in the core.", "r²SCAN+U can choose the wrong magnetic order, or give one to a crystal that really has none."], "structure": {"cell": {"a": 5.145, "b": 7.788, "c": 8.062, "alpha": 62.61, "beta": 73.98, "gamma": 85.14}, "sites": [["Er", "2i", 0.0672, 0.2509, 0.5206], ["Cu", "1a", 0, 0, 0], ["Te", "2i", 0.492, 0.7261, 0.1554], ["S", "2i", 0.2566, 0.7475, 0.749], ["O", "2i", 0.1419, 0.7454, 0.937], ["O", "2i", 0.1446, 0.585, 0.7379], ["O", "2i", 0.1767, 0.9231, 0.5914], ["O", "2i", 0.2509, 0.9272, 0.1598], ["O", "2i", 0.2502, 0.5583, 0.3907], ["O", "2i", 0.2724, 0.1882, 0.7521], ["O", "2i", 0.4466, 0.2611, 0.2883]], "relaxed_in": "r²SCAN+U (U = 3 eV on Cu)", "starting_structure": "a measured one from the Crystallography Open Database"}, "values": {"mean_charges_e": {"Er": 2.32, "Cu": 1.27, "Te": 2.43, "S": 4.09, "O": -1.35}, "charges_of_unlike_sites_e": {"O1": -1.42, "O2": -1.42, "O3": -1.44, "O4": -1.24, "O5": -1.28, "O6": -1.25, "O7": -1.44}, "mean_basin_volumes_Å3": {"Er": 12.5, "Cu": 8.8, "Te": 17.8, "S": 3.5, "O": 14.2}}, "ground_state": {"method": "r²SCAN+U", "program": "our DFT code", "energy_above_hull_meV_per_atom": 0, "magnetic_order_without_4f_moments": "antiferromagnetic"}, "run_times": {"this_property": ["Our DFT code, r²SCAN+U single point with Bader charges (42 atoms, 96 k-points, spin-polarised): 2.3 min on 16 vCPUs (AMD EPYC)."]}}